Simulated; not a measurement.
{"formula": "LaBi", "space_group": "Fm-3m", "property": "core-level shift in X-ray photoemission", "of": {"line": "La 3d", "reference": "fcc lanthanum, in space group 225"}, "method": {"name": "r²SCAN without spin–orbit coupling, with a core electron lifted to the Fermi level on one atom in a supercell of 32 atoms, and the valence electrons relaxed (ΔSCF). Our own script subtracts the reference crystal's result", "program": "VASP 6.6.1", "known_error": "We have set no line of La against a measurement, and it may miss by more than other elements' did. In our tests on 43 lines of metals it missed the measured shifts by 0.3 eV on average, and Pd's and Pt's in intermetallics were about 0.6 too high."}, "notes": ["A real line of La is often split, since a hole can change the filling of the f shell or couple to it, and this gives only one energy for it. The shell needn't screen the hole here as it does in the reference, which can itself shift the line by 1 eV or more. In our tests, a second code's shift was 0.7 eV lower than VASP's for La in LaN, and 1.2 for Ce in CeO₂.", "A positive shift is a higher binding energy than the reference's. The initial-state part is from the level's depth in the ground state, and the screening part is positive where the hole is screened less well than in the reference. Satellites, vibrations and surfaces are left out.", "The level's depth is from the crystal's own cell, and the screening part from two runs of the supercell with the same settings, with the hole and without. There the hole's atom is a species of its own, and the others may have softer PAW files.", "The reference was calculated at its structure as relaxed in r²SCAN."], "structure": {"cell": {"a": 6.626}, "sites": [["La", "4a", 0, 0, 0], ["Bi", "4b", 0.5, 0.5, 0.5]], "relaxed_in": "r²SCAN+rVV10", "starting_structure": "a calculated one from the Materials Project"}, "values": {"binding_energy_shift_eV": 0.47, "initial_state_part_eV": 0.11, "screening_part_eV": 0.36, "counted_from": "the Fermi level", "reference_counted_from": "the Fermi level"}, "ground_state": {"method": "r²SCAN+rVV10", "program": "our DFT code", "energy_above_hull_meV_per_atom": 0, "magnetic_order": "none"}, "notes_on_the_results": {"notes": ["Only the shift is given, since we have no measured line of the reference to set a scale.", "The remaining notes are on the crystal's structure and ground state.", "Spin–orbit coupling takes the ground state's density of states at the Fermi level from 0.08 to 0.16 per eV per atom."]}, "run_times": {"this_property": ["VASP, r²SCAN ground state with its core levels, 2 runs: 25 s (1 atom, 18×18×18 k-mesh) and 33 s (2 atoms, 14×14×14 k-mesh) on 16 vCPUs.", "VASP, r²SCAN ΔSCF core-level binding energy from a ground state and a core-hole run, 2 runs (3×3×3 k-mesh): 11 min (32 atoms) and 32 min (27 atoms) on 16 vCPUs.", "Together these used 12 vCPU-hours.", "Its runs, timed or not, include those on its reference."]}}